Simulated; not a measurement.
{"material": "amorphous SiO₂/largely crystalline HfO₂ with an oxide layer of 50% Ac and 50% Ce, at 3.6×10¹⁴ cations/cm²", "family": "thinner and thicker dipole layers between amorphous silica and largely crystalline hafnia", "design": {"dopant": "Ce", "codopant": "Ac", "share": 50, "cations": 4}, "added_cations_1e14_per_cm2": {"Ac": 1.81, "Ce": 1.81}, "method": "Learned potentials made this structure. NEP89 quenched the two films, and PET-MAD relaxed them, and then, with every mass set to 25 u, melted the middle of the stack at 5000 K, held it at 3200 K for 4.5 ps, cooled it to 1400 K in 9 ps and then to 100 K, and relaxed it. r²SCAN at 500 eV (PAW, Γ point, dipole correction) then relaxed it for up to 12 steps, towards 0.12 eV/Å. Atoms tagged 0 stayed where the potentials put them, and those tagged 2 moved as one body. The undoped stacks' and crystalline oxides' values were calculated beforehand in the DFT code, with the same PAW files. A threshold shift is the vacuum step of a blank, which is the same stack with a layer of HfO₂, less this stack's. The blank's layer has as many cations as this one. What HSE06 adds to the blank is taken from a blank with eight. No cell was tested for whether bonds still join the silica to the hafnia.", "check_against_measurements": "At this dose the method failed its check. With La, Al and Y, mean shifts from the blank were 0.165 V off, where predicting no shift gives 0.166, though the three came out in the measured order. From the stack with no layer, which wasn't the check's zero, they were 0.05 V off. The measured values were interpolated or scaled from other doses, and the other elements and quantities are unchecked at this one. No measured shift was compared for Ac. No measured shift was compared for Ce.", "limits": "There is no silicon channel, gate metal or fixed charge, and the layer was put at the interface by hand. The potentials have no explicit long-range electrostatics. PET-MAD's energies favour large dipoles more than r²SCAN's do, so it probably exaggerates differences between layers. The slab's free faces can set its gap. The melt's height is fixed by an assumed volume for each oxide, which the added thickness mostly repeats.", "note": "This is one small glass. Its step scatters from glass to glass by 0.6 to 1.2 V, depending on the layer, so only the mean of many is a prediction. A state's shares are as the DFT code divides it among the atoms, and another division would give other shares.", "zero_of_the_shifts": "The blank only adds HfO₂ to HfO₂, which should shift nothing, yet its vacuum step lies 0.21 ± 0.05 V from that of the stack with no layer, for an unknown cause. So the zero of these shifts is unsure by about that much, and those from the blank were mostly more negative than the measured ones.", "threshold_shift_of_all_cells_V": {"mean": -0.385, "standard_error": 0.079, "cells": 124, "mean_from_the_stack_with_no_layer": -0.179}, "r2SCAN": {"vacuum_step_hafnia_less_silica_eV": -0.659, "slab_gap_eV": 1.115, "highest_filled_state_shares": {"O": 0.95, "Si": 0.0, "Hf": 0.05, "Ac": 0.0, "Ce": 0.0}, "lowest_empty_state_shares": {"O": 0.03, "Si": 0.0, "Hf": 0.0, "Ac": 0.0, "Ce": 0.97}, "threshold_shift_V": -1.332, "largest_force_left_eV_per_angstrom": 0.059, "dopants": {"Ac": {"effective_coordination_number": 6.94, "oxygen_bond_angstrom": 2.624, "share_of_its_oxygens_on_Si": 0.4, "share_of_its_oxygens_on_Hf": 0.87}, "Ce": {"effective_coordination_number": 3.78, "oxygen_bond_angstrom": 2.155, "share_of_its_oxygens_on_Si": 0.44, "share_of_its_oxygens_on_Hf": 0.78}}, "Si_O_Si_bridges": 43, "oxygens_on_one_Si": 10, "O_O_bonds": 0}, "structure_from_the_learned_potentials": {"cell_angstrom": [10.5, 10.5, 28.0], "elements": "O O O Si O O O Si Si Si O O O O Si O O O O O O O O O O Si Si O O O Si Si O Si O O Si O O O Si Si Si O Si O O Si O O O O O O O O Si O Si O O Si Si O Si O Si Si O Si O O O Hf O O Hf O O Hf O O O Hf O O Hf Hf Hf O O Hf Hf O O O Hf Hf O O O O O O O Hf O Hf Hf Hf O O O O O O O Hf O O Hf O O Hf O Hf O O O Hf Hf O Hf O O O O O O O O Hf Hf O O O O O O Ac O Ac Ce Ce O", "tags": "10011101101011011000001010011010111000100000101001110010001011000011011122122111111212222111221121222212211112121222111122112111111121211222212111111111111", "positions_angstrom": [[8.77, 10.049, 11.889], [8.244, 7.063, 5.051], [1.873, 1.411, 6.87], [1.29, 4.742, 13.684], [1.478, 4.474, 12.083], [2.11, 6.037, 10.034], [1.326, 9.439, 7.139], [7.205, 6.28, 10.761], [10.164, 2.835, 9.464], [7.905, 9.722, 8.346], [7.207, 1.491, 11.478], [9.821, 8.393, 6.329], [8.183, 7.58, 11.082], [5.686, 6.751, 11.152], [4.308, 3.884, 6.259], [3.929, 8.677, 11.502], [4.896, 0.522, 10.774], [9.495, 9.501, 8.676], [7.973, 9.884, 5.135], [5.726, 4.216, 5.536], [7.394, 2.097, 5.403], [3.8, 10.243, 7.364], [0.378, 3.518, 14.273], [7.485, 3.846, 7.452], [7.356, 5.896, 9.193], [7.238, 3.66, 5.839], [0.405, 1.994, 6.619], [1.13, 3.429, 9.758], [7.651, 5.08, 11.715], [1.698, 5.361, 7.606], [2.036, 0.301, 13.199], [2.68, 9.256, 7.987], [3.523, 3.979, 10.404], [3.567, 10.118, 10.829], [9.676, 1.813, 10.626], [7.784, 0.582, 7.465], [1.443, 4.853, 6.075], [3.001, 4.612, 5.565], [5.072, 2.345, 12.798], [8.394, 4.509, 5.061], [8.338, 4.94, 8.31], [3.43, 1.327, 7.26], [1.965, 6.646, 8.545], [0.536, 7.417, 8.602], [7.624, 9.095, 11.243], [4.382, 4.26, 7.863], [9.223, 4.153, 9.402], [0.031, 8.687, 7.732], [7.431, 8.528, 7.308], [2.655, 9.723, 9.536], [4.502, 7.989, 16.49], [2.554, 9.454, 13.906], [0.649, 3.451, 5.982], [0.347, 5.81, 5.272], [7.15, 9.632, 9.771], [4.195, 2.248, 6.172], [9.213, 5.822, 5.587], [9.158, 5.789, 7.214], [5.639, 1.879, 11.376], [9.852, 1.128, 5.739], [2.229, 1.63, 14.122], [2.027, 4.497, 10.576], [8.248, 0.815, 5.911], [3.086, 7.684, 7.926], [8.273, 8.459, 5.892], [10.147, 2.132, 8.015], [5.133, 7.874, 12.195], [4.4, 3.318, 9.226], [3.798, 1.894, 8.732], [8.736, 1.209, 11.817], [2.54, 0.49, 11.706], [5.711, 2.941, 10.091], [9.236, 1.048, 20.674], [5.313, 9.885, 21.374], [6.402, 8.961, 12.357], [4.039, 2.742, 22.572], [5.512, 6.205, 21.062], [7.249, 6.983, 20.021], [8.473, 9.637, 19.134], [5.92, 4.941, 17.66], [9.676, 7.802, 20.242], [7.866, 4.605, 17.649], [1.146, 0.012, 15.94], [2.932, 7.768, 22.318], [7.009, 6.957, 17.111], [1.144, 4.418, 20.879], [5.406, 2.672, 21.032], [7.866, 1.005, 22.21], [0.475, 6.414, 20.862], [9.973, 7.701, 16.63], [2.23, 8.581, 17.794], [1.172, 6.847, 17.286], [2.692, 4.421, 22.181], [3.493, 9.722, 22.767], [9.119, 3.863, 20.258], [5.21, 4.928, 15.795], [0.074, 2.616, 21.139], [3.074, 9.512, 15.906], [6.112, 8.153, 21.863], [6.961, 5.993, 22.559], [3.898, 4.325, 20.536], [6.427, 4.391, 20.655], [0.924, 2.785, 19.042], [8.826, 9.526, 22.172], [1.238, 8.363, 21.409], [2.797, 4.213, 18.599], [0.417, 0.163, 13.198], [3.812, 6.316, 15.277], [9.451, 3.44, 18.229], [8.087, 7.627, 21.733], [3.036, 5.746, 17.191], [9.235, 2.675, 22.691], [4.895, 10.299, 15.051], [1.561, 2.751, 22.744], [1.663, 6.176, 22.623], [1.216, 0.759, 21.203], [8.14, 7.51, 14.704], [7.091, 8.415, 18.567], [3.386, 0.544, 17.12], [2.489, 3.04, 17.034], [10.324, 9.855, 20.61], [3.966, 7.795, 20.66], [5.332, 9.143, 19.12], [8.976, 0.278, 17.463], [6.25, 0.062, 22.949], [10.485, 1.482, 14.747], [10.315, 2.076, 16.733], [4.738, 3.518, 18.309], [8.117, 4.686, 15.004], [3.861, 7.824, 18.608], [1.576, 1.265, 17.603], [2.028, 7.414, 15.47], [7.998, 4.319, 22.057], [7.234, 9.68, 16.929], [6.529, 0.944, 20.645], [0.273, 0.039, 18.635], [5.039, 6.223, 18.928], [6.76, 2.758, 22.54], [9.391, 6.051, 22.069], [3.916, 0.946, 20.696], [4.117, 6.033, 22.581], [8.643, 6.13, 16.309], [2.792, 1.141, 22.342], [10.348, 5.194, 17.289], [4.816, 7.32, 13.698], [2.759, 4.854, 14.343], [9.081, 0.098, 15.336], [8.196, 1.924, 18.09], [9.054, 2.009, 13.199], [10.37, 8.492, 14.3], [1.784, 6.298, 19.206], [4.242, 2.44, 15.074], [8.9, 4.371, 13.231], [6.471, 8.896, 15.127], [0.187, 5.954, 13.758]]}, "structure_after_r2SCAN": {"cell_angstrom": [10.5, 10.5, 28.0], "elements": "O O O Si O O O Si Si Si O O O O Si O O O O O O O O O O Si Si O O O Si Si O Si O O Si O O O Si Si Si O Si O O Si O O O O O O O O Si O Si O O Si Si O Si O Si Si O Si O O O Hf O O Hf O O Hf O O O Hf O O Hf Hf Hf O O Hf Hf O O O Hf Hf O O O O O O O Hf O Hf Hf Hf O O O O O O O Hf O O Hf O O Hf O Hf O O O Hf Hf O Hf O O O O O O O O Hf Hf O O O O O O Ac O Ac Ce Ce O", "tags": "10011101101011011000001010011010111000100000101001110010001011000011011122122111111212222111221121222212211112121222111122112111111121211222212111111111111", "positions_angstrom": [[8.844, 10.103, 11.88], [8.244, 7.063, 5.051], [1.873, 1.411, 6.87], [1.356, 4.868, 13.626], [1.459, 4.503, 12.029], [2.154, 6.051, 10.025], [1.326, 9.439, 7.139], [7.212, 6.36, 10.711], [10.209, 2.863, 9.445], [7.905, 9.722, 8.346], [7.32, 1.534, 11.364], [9.821, 8.393, 6.329], [8.23, 7.628, 11.036], [5.71, 6.885, 11.055], [4.308, 3.884, 6.259], [3.963, 8.786, 11.45], [5.01, 0.555, 10.686], [9.495, 9.501, 8.676], [7.973, 9.884, 5.135], [5.726, 4.216, 5.536], [7.394, 2.097, 5.403], [3.8, 10.243, 7.364], [0.428, 3.679, 14.237], [7.485, 3.846, 7.452], [7.374, 5.934, 9.159], [7.238, 3.66, 5.839], [0.405, 1.994, 6.619], [1.172, 3.479, 9.688], [7.595, 5.143, 11.675], [1.698, 5.361, 7.606], [2.152, 0.528, 13.086], [2.68, 9.256, 7.987], [3.562, 3.974, 10.41], [3.632, 10.226, 10.756], [9.801, 1.845, 10.625], [7.784, 0.582, 7.465], [1.443, 4.853, 6.075], [3.001, 4.612, 5.565], [5.215, 2.383, 12.73], [8.394, 4.509, 5.061], [8.338, 4.94, 8.31], [3.43, 1.327, 7.26], [1.965, 6.646, 8.545], [0.536, 7.417, 8.602], [7.694, 9.153, 11.227], [4.382, 4.26, 7.863], [9.235, 4.162, 9.405], [0.031, 8.687, 7.732], [7.431, 8.528, 7.308], [2.662, 9.764, 9.522], [4.612, 8.142, 16.344], [2.639, 9.646, 13.76], [0.649, 3.451, 5.982], [0.347, 5.81, 5.272], [7.169, 9.662, 9.768], [4.195, 2.248, 6.172], [9.213, 5.822, 5.587], [9.158, 5.789, 7.214], [5.744, 1.911, 11.306], [9.852, 1.128, 5.739], [2.355, 1.822, 14.041], [2.07, 4.509, 10.55], [8.248, 0.815, 5.911], [3.086, 7.684, 7.926], [8.273, 8.459, 5.892], [10.147, 2.132, 8.015], [5.178, 7.994, 12.122], [4.422, 3.316, 9.217], [3.798, 1.894, 8.732], [8.827, 1.272, 11.799], [2.662, 0.699, 11.589], [5.775, 2.972, 10.016], [9.373, 1.26, 20.52], [5.45, 10.097, 21.22], [6.461, 9.052, 12.314], [4.176, 2.954, 22.418], [5.649, 6.417, 20.908], [7.376, 7.202, 19.856], [8.585, 9.839, 18.988], [6.075, 5.137, 17.548], [9.812, 8.014, 20.088], [8.025, 4.824, 17.502], [1.271, 0.178, 15.817], [3.069, 7.98, 22.164], [7.134, 7.157, 16.939], [1.281, 4.63, 20.725], [5.543, 2.884, 20.878], [8.003, 1.217, 22.056], [0.612, 6.626, 20.708], [10.071, 7.899, 16.51], [2.362, 8.784, 17.638], [1.281, 7.05, 17.149], [2.829, 4.633, 22.027], [3.63, 9.935, 22.613], [9.253, 4.073, 20.091], [5.332, 5.11, 15.701], [0.211, 2.828, 20.985], [3.188, 9.674, 15.751], [6.248, 8.366, 21.709], [7.098, 6.205, 22.405], [4.035, 4.537, 20.382], [6.564, 4.603, 20.501], [1.055, 2.98, 18.904], [8.963, 9.738, 22.018], [1.375, 8.575, 21.255], [2.928, 4.404, 18.465], [0.53, 0.389, 13.049], [3.902, 6.444, 15.18], [9.594, 3.646, 18.075], [8.224, 7.839, 21.579], [3.122, 5.919, 17.056], [9.372, 2.887, 22.537], [5.021, 10.386, 14.888], [1.698, 2.963, 22.59], [1.8, 6.389, 22.469], [1.353, 0.971, 21.049], [8.262, 7.658, 14.543], [7.213, 8.624, 18.401], [3.53, 0.749, 16.916], [2.628, 3.216, 16.917], [10.46, 10.067, 20.456], [4.103, 8.007, 20.506], [5.458, 9.342, 18.955], [9.09, 0.471, 17.329], [6.387, 0.274, 22.795], [10.616, 1.65, 14.652], [10.465, 2.248, 16.621], [4.886, 3.706, 18.154], [8.261, 4.838, 14.842], [3.983, 8.018, 18.466], [1.708, 1.436, 17.477], [2.128, 7.598, 15.332], [8.135, 4.531, 21.903], [7.344, 9.894, 16.77], [6.666, 1.156, 20.491], [0.399, 0.219, 18.497], [5.148, 6.409, 18.775], [6.897, 2.97, 22.386], [9.528, 6.263, 21.915], [4.053, 1.158, 20.542], [4.254, 6.245, 22.427], [8.778, 6.326, 16.146], [2.928, 1.354, 22.188], [10.487, 5.377, 17.101], [4.892, 7.434, 13.612], [2.834, 5.018, 14.228], [9.223, 0.267, 15.22], [8.313, 2.146, 17.898], [9.098, 2.15, 13.143], [10.544, 8.692, 14.162], [1.912, 6.513, 19.058], [4.426, 2.553, 15.106], [9.011, 4.51, 13.077], [6.574, 8.99, 15.016], [0.26, 6.088, 13.664]]}, "run_times": ["melt and quench of 2 cells with the learned potential PET-MAD, 64 runs (155 atoms): 1,849 to 4,348 s each on 4 vCPUs (AMD EPYC, Intel Xeon).", "r²SCAN relaxation, 128 runs (155 atoms): 403 to 8,822 s each on 16 vCPUs (AMD EPYC, Intel Xeon).", "HSE06 single point, 4 runs (155 atoms): 722 to 1,228 s each on 16 vCPUs (AMD EPYC, Intel Xeon)."]}